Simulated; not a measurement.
{"formula": "Li2YAcTe4", "space_group": "P2/m", "property": "orbital make-up of the electronic states", "method": {"name": "r²SCAN+rVV10, with Löwdin's projections of the states", "program": "our DFT code", "known_error": "In our tests on 61 crystals, our DFT code and VASP agreed within 0.05 eV on a centre and 1 point on a share nine times in ten, but another choice of orbitals often changes a share by 10 to 60% of itself, and typically moves a centre by 0.1 eV, or by 0.3 for an early metal's d and 0.7 for a metal's p."}, "notes": ["Our DFT code projects the states on free atoms' orbitals, made orthogonal by Löwdin's method, and our own script averages over energy, so counts and shares are approximate.", "A shell's centre is the mean energy of the middle 80% of its filled states, over all its element's atoms, and its marks are the means around their 10% and 90% points. Its count includes its share of the bonds, so a formally empty shell has one too.", "Energies are from the valence-band top, and states are counted down to −12 eV, or −17 for Y 4d, Ac 6d, Te 5s and Te 5p. A shell may have gaps between its marks, so its centre is a mean and needn't be a level. Weight in a distant band can pull a mark far out, and the centre too.", "The shares of the highest filled and the lowest empty state are means over any states that are degenerate with them. Those within 0.3 eV can differ, since a flatter band nearby can outweigh that state.", "The rest of the states lies in shells that aren't named, such as most elements' outer s, or in no orbital, as between the atoms. Most metals' empty p shells aren't projected on, so their neighbours' counts and shares take in part of that weight.", "The d shells of Y and Ac are wide enough to take in part of the neighbours' states, so their weight in the filled states can be too high.", "The f shell of Ac is empty in the free atom, so its count is mixed in from other states, and its weight in the filled states depends much on the projection.", "These states are calculated without spin–orbit coupling, which would split Te 5p.", "The remaining notes are on the crystal's structure and ground state.", "The gap in r²SCAN+rVV10 is typically 20 to 30% too narrow, by our tests.", "With spin–orbit coupling a gap in r²SCAN+rVV10 is usually too narrow, so it needn't be nearer the real one than the gap without."], "values": {"filled_shells": {"Y 4d": {"electrons_per_atom": 1.8, "centre_eV": null, "lower_mark_eV": null, "upper_mark_eV": -1.0}, "Ac 6d": {"electrons_per_atom": 2.0, "centre_eV": null, "lower_mark_eV": null, "upper_mark_eV": -1.0}, "Ac 5f": {"electrons_per_atom": 0.5, "centre_eV": -2.4, "lower_mark_eV": -9.9, "upper_mark_eV": -0.5}, "Te 5s": {"electrons_per_atom": 1.7, "centre_eV": -10.14, "lower_mark_eV": -10.6, "upper_mark_eV": -9.2}, "Te 5p": {"electrons_per_atom": 4.7, "centre_eV": -1.77, "lower_mark_eV": -3.0, "upper_mark_eV": -0.7}}, "shares_within_0.3_eV_of_the_valence_band_top_percent": {"Te 5p": 90, "Ac 5f": 5, "Ac 6d": 1, "Y 4d": 1, "Te 5s": 1, "the rest": 2}, "shares_within_0.3_eV_of_the_conduction_band_bottom_percent": {"Y 4d": 45, "Ac 6d": 38, "Te 5p": 9, "Ac 5f": 1, "the rest": 7}, "shares_of_the_highest_filled_state_percent": {"Te 5p": 90, "Ac 5f": 7, "Te 5s": 1, "the rest": 3}, "shares_of_the_lowest_empty_state_percent": {"Y 4d": 45, "Ac 6d": 39, "Te 5p": 9, "Te 5s": 1, "the rest": 6}}, "structure": {"cell": {"a": 7.536, "b": 4.493, "c": 7.816, "beta": 110.1}, "sites": [["Li", "1a", 0, 0, 0], ["Li", "1f", 0, 0.5, 0.5], ["Y", "1e", 0.5, 0.5, 0], ["Ac", "1g", 0.5, 0, 0.5], ["Te", "2m", 0.2423, 0, 0.7635], ["Te", "2n", 0.2332, 0.5, 0.2266]], "relaxed_in": "r²SCAN+rVV10", "starting_structure": "a calculated one from the Alexandria database"}, "ground_state": {"method": "r²SCAN+rVV10", "program": "our DFT code", "energy_above_hull_meV_per_atom": 48, "magnetic_order": "none"}, "notes_on_the_results": {"notes": ["Part of Y 4d lies far down, among the s bands, which pull its lower mark down to −8.5 eV, and can pull its centre too, which comes out at −2.41 eV, so neither is given as a value.", "Part of Ac 6d lies far down, among the s bands, which pull its lower mark down to −10.2 eV, and can pull its centre too, which comes out at −2.98 eV, so neither is given as a value."]}, "run_times": {"this_property": ["Our DFT code, r²SCAN+rVV10 single point with density of states (8 atoms, 96 k-points, 832-point k-mesh for the density of states): 40 s on 16 vCPUs (Intel Xeon)."]}}